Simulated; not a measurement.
{"formula": "SrCuSbSe3", "space_group": "P2_1/m", "property": "electronic permittivity and Born charges", "method": {"name": "HSE06 perturbation theory, with the ions held, on the structure from r²SCAN+rVV10", "program": "dft", "known_error": "In our tests of HSE06 on 19 crystals without moments, the electronic permittivity was typically 2% from the measured one, and at worst 35% too low."}, "notes": ["The indices and the reflectance, at normal incidence, hold well below the gap and above the vibrations, and the polarisability is by Clausius and Mossotti's relation. A single permittivity is a mean over directions, and the single index and the reflectance follow from the mean electronic permittivity. The principal indices are listed lowest first, and the birefringence is their spread.", "Tensors have x along a and y in the plane of a and b, and a Born tensor is that of the atom at its site's listed position, with a row for each direction of the field. An element's sites are numbered in the structure's order.", "The structure's stability wasn't tested in HSE06.", "The values leave out spin–orbit coupling.", "The remaining notes are on the crystal's structure and ground state.", "r²SCAN+rVV10 puts Cu's and Ag's filled d levels too high, so such a compound's gap is typically 0.6 to 1.1 eV too narrow, and can close."], "caution": "Some of these results are doubtful; see the notes after them.", "structure": {"cell": {"a": 8.588, "b": 4.071, "c": 8.912, "beta": 103.3}, "sites": [["Sr", "2e", 0.1812, 0.25, 0.2443], ["Cu", "2e", 0.0721, 0.25, 0.5773], ["Sb", "2e", 0.6677, 0.25, 0.158], ["Se", "2e", 0.1061, 0.25, 0.8689], ["Se", "2e", 0.5652, 0.25, 0.8278], ["Se", "2e", 0.7793, 0.25, 0.4837]], "relaxed_in": "r²SCAN+rVV10", "starting_structure": "a calculated one from the Alexandria database"}, "values": {"electronic_permittivity": 9.38, "refractive_index": 3.06, "principal_refractive_indices": [2.706, 3.189, 3.264], "birefringence": 0.558, "reflectance_below_the_gap": 0.258, "electronic_polarisability_Å3_per_formula_unit": 26.7, "electronic_permittivity_tensor": [[8.34, 0, 1.36], [0, 10.7, 0], [1.36, 0, 9.16]], "born_charges_e": [{"site": "Sr", "mean": 3.09, "tensor": [[3.4, 0, -0.55], [0, 2.68, 0], [-0.81, 0, 3.18]]}, {"site": "Cu", "mean": 0.78, "tensor": [[0.63, 0, 0.35], [0, 1.01, 0], [0.43, 0, 0.7]]}, {"site": "Sb", "mean": 5.4, "tensor": [[3.84, 0, 2.09], [0, 7.19, 0], [1.79, 0, 5.16]]}, {"site": "Se1", "mean": -3.39, "tensor": [[-3.34, 0, -0.51], [0, -4.62, 0], [-0.62, 0, -2.21]]}, {"site": "Se2", "mean": -3.3, "tensor": [[-3.13, 0, -0.57], [0, -4.15, 0], [-0.28, 0, -2.62]]}, {"site": "Se3", "mean": -2.57, "tensor": [[-1.4, 0, -0.81], [0, -2.12, 0], [-0.5, 0, -4.2]]}]}, "ground_state": {"method": "r²SCAN+rVV10", "program": "dft", "energy_above_hull_meV_per_atom": 49, "magnetic_order": "none"}, "notes_on_the_results": {"notes": ["Those differ slightly, which adds to the error of any difference between the runs, and can by itself fail a check.", "The field's first k-mesh was too coarse, so HSE06's response is from a finer one.", "Where the gap without exact exchange is narrow or closed, as it is here, HSE06's electronic permittivity can be far off."]}, "run_times": {"this_property": ["HSE06 single point (12 atoms, 24 k-points): 37 s on 16 vCPUs (Intel Xeon).", "HSE06 DFPT permittivity and Born charges with their ground state (12 atoms, 24 k-points): 13 min on 32 vCPUs (Intel Xeon).", "r²SCAN DFPT permittivity and Born charges with their ground state (12 atoms, 24 k-points): 54 s on 16 vCPUs (AMD EPYC).", "r²SCAN DFPT permittivity and Born charges with their ground state (12 atoms, 72 k-points, 468-point k-mesh for the density and further k-points of its own for the field's response): 3.7 min on 16 vCPUs (AMD EPYC).", "HSE06 DFPT permittivity and Born charges with their ground state (12 atoms, 120 k-points, further k-points of its own for the field's response): 8.9 min on 32 vCPUs (Intel Xeon).", "Together these used 13 vCPU-hours."]}}